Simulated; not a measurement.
{"formula": "Ca2Fe2O5", "space_group": "Pnma", "property": "phonon spectrum", "method": {"name": "harmonic phonons by finite displacements in r²SCAN+U", "program": "The DFT code for the forces and phonopy 4.13 for the interpolation, with our own scripts for the force constants and sums", "known_error": "In our tests of r²SCAN on magnetic insulators, mostly with a U, the highest optical frequency at Γ, without any longitudinal shift, was typically 1% from the measured one and at worst 35% (17 crystals), and the entropy, which lacks the spins' part, up to 22% too low (4)."}, "notes": ["The force constants are from frozen waves at 8 distinct wavevectors, on a superlattice that is at least 10 Å across.", "The LO–TO splitting is from Born charges and ε∞ found by perturbation theory with PBEsol+U, on the crystal as relaxed in PBEsol+U, with a U of 3.5 eV on Fe, so the longitudinal modes and the highest frequency are less sure than the rest.", "The sums over the modes are given whether or not the crystal survives to each temperature, and leave out anharmonicity, thermal expansion and the spins' part.", "An instability between the calculated wavevectors could be missed, as could a weak one to a uniform strain.", "The Debye temperature is that of a Debye spectrum with the same mean frequency, and can lie far from the usual one, which rests on the sound waves.", "The dispersion's lines are in the reciprocal axes of the conventional cell, and run from Γ up to the wave that doubles the primitive cell. A point with * is interpolated, which is least sure for the lowest branches, and can make a real mode imaginary. At ζ = 0 the longitudinal modes have their shift for that direction. Only the lowest and the highest modes are listed, and … stands for the rest.", "Wavevectors q are in the reciprocal axes of the conventional cell.", "The remaining notes are on the crystal's structure and ground state.", "In our tests on oxides, the gap in r²SCAN with a U missed measured ones by 0.5 eV on average, and was about as often too wide as too narrow.", "r²SCAN+U can choose the wrong magnetic order, or give one to a crystal that really has none."], "values": {"has_imaginary_modes": false, "highest_frequency_cm-1": 737, "optical_frequencies_at_gamma_cm-1": [73, 77, 97, 101, 106, 111, 117, 118, 125, 142, 149, 153, 159, 159, 164, 168, 171, 174, 175, 180, 184, 189, 189, 192, 194, 199, 204, 207, 208, 214, 220, 220, 223, 229, 229, 236, 238, 245, 248, 250, 251, 252, 255, 255, 261, 271, 274, 276, 288, 291, 296, 298, 301, 304, 306, 308, 308, 311, 313, 320, 324, 330, 334, 342, 344, 349, 355, 364, 379, 381, 381, 385, 388, 394, 395, 400, 401, 405, 428, 430, 432, 436, 449, 450, 478, 484, 488, 546, 546, 561, 561, 561, 567, 576, 586, 590, 624, 652, 666, 681, 692, 696, 705, 708, 734], "frequencies_at_zone_boundary_cm-1": {"q = (0, 1/2, 0)": [45, 45, 46, 46, 79, 79, 102, 102, 113, 113, 124, 124, 137, 137, 149, 149, 166, 166, 173, 173, 181, 181, 182, 182, 188, 188, 200, 200, 205, 205, 206, 206, 210, 210, 221, 221, 228, 228, 241, 241, 247, 247, 250, 250, 259, 259, 260, 260, 272, 272, 284, 284, 290, 290, 301, 301, 304, 304, 309, 309, 316, 316, 327, 327, 339, 339, 341, 341, 364, 364, 368, 368, 389, 389, 391, 391, 398, 398, 402, 402, 428, 428, 432, 432, 449, 449, 479, 479, 486, 486, 546, 546, 561, 561, 564, 564, 578, 578, 609, 609, 675, 675, 694, 694, 707, 707, 735, 735], "q = (1/2, 0, 0)": [76, 76, 88, 88, 98, 98, 105, 105, 111, 111, 133, 133, 134, 134, 145, 145, 151, 151, 164, 164, 167, 167, 182, 182, 192, 192, 201, 201, 206, 206, 210, 210, 225, 225, 229, 229, 230, 230, 247, 247, 256, 256, 261, 261, 273, 273, 277, 277, 280, 280, 291, 291, 291, 291, 305, 305, 312, 312, 319, 319, 321, 321, 331, 331, 337, 337, 345, 345, 355, 355, 357, 357, 362, 362, 388, 388, 390, 390, 414, 414, 417, 417, 445, 445, 457, 457, 469, 469, 514, 514, 514, 514, 564, 564, 582, 582, 588, 588, 636, 636, 672, 672, 688, 688, 703, 703, 714, 714], "q = (1/2, 0, 1/2)": [80, 80, 82, 82, 123, 123, 127, 127, 127, 127, 134, 134, 147, 147, 148, 148, 152, 152, 152, 152, 166, 166, 171, 171, 175, 175, 182, 182, 205, 205, 212, 212, 219, 219, 223, 223, 223, 223, 238, 238, 243, 243, 257, 257, 262, 262, 278, 278, 282, 282, 286, 286, 302, 302, 309, 309, 314, 314, 314, 314, 316, 316, 328, 328, 347, 347, 352, 352, 355, 355, 360, 360, 380, 380, 381, 381, 389, 389, 424, 424, 431, 431, 454, 454, 471, 471, 472, 472, 545, 545, 546, 546, 559, 559, 571, 571, 584, 584, 636, 636, 648, 648, 689, 689, 690, 690, 692, 692], "q = (1/2, 1/2, 1/2)": [80, 80, 80, 80, 125, 125, 125, 125, 132, 132, 132, 132, 144, 144, 144, 144, 156, 156, 156, 156, 165, 165, 165, 165, 182, 182, 182, 182, 205, 205, 205, 205, 220, 220, 220, 220, 228, 228, 228, 228, 258, 258, 258, 258, 268, 268, 268, 268, 283, 283, 283, 283, 303, 303, 303, 303, 316, 316, 316, 316, 322, 322, 322, 322, 349, 349, 349, 349, 359, 359, 359, 359, 379, 379, 379, 379, 402, 402, 402, 402, 448, 448, 448, 448, 471, 471, 471, 471, 546, 546, 546, 546, 563, 563, 563, 563, 606, 606, 606, 606, 674, 674, 674, 674, 693, 693, 693, 693], "q = (1/2, 1/2, 0)": [83, 83, 83, 83, 103, 103, 103, 103, 115, 115, 115, 115, 148, 148, 148, 148, 154, 154, 154, 154, 178, 178, 178, 178, 196, 196, 196, 196, 201, 201, 201, 201, 229, 229, 229, 229, 243, 243, 243, 243, 258, 258, 258, 258, 277, 277, 277, 277, 281, 281, 281, 281, 303, 303, 303, 303, 309, 309, 309, 309, 327, 327, 327, 327, 343, 343, 343, 343, 356, 356, 356, 356, 372, 372, 372, 372, 402, 402, 402, 402, 433, 433, 433, 433, 465, 465, 465, 465, 514, 514, 514, 514, 569, 569, 569, 569, 613, 613, 613, 613, 684, 684, 684, 684, 708, 708, 708, 708], "q = (0, 0, 1/2)": [84, 84, 86, 86, 101, 101, 102, 102, 126, 126, 129, 129, 133, 133, 133, 133, 146, 146, 168, 168, 173, 173, 182, 182, 189, 189, 198, 198, 201, 201, 209, 209, 213, 213, 221, 221, 230, 230, 240, 240, 243, 243, 249, 249, 263, 263, 271, 271, 276, 276, 287, 287, 289, 289, 294, 294, 296, 296, 313, 313, 324, 324, 332, 332, 334, 334, 342, 342, 348, 348, 361, 361, 363, 363, 391, 391, 398, 398, 410, 410, 423, 423, 448, 448, 475, 475, 478, 478, 497, 497, 497, 497, 560, 560, 592, 592, 593, 593, 638, 638, 677, 677, 689, 689, 705, 705, 717, 717], "q = (0, 1/2, 1/2)": [85, 85, 88, 88, 98, 98, 105, 105, 119, 119, 125, 125, 136, 136, 143, 143, 146, 146, 165, 165, 174, 174, 183, 183, 188, 188, 191, 191, 203, 203, 206, 206, 220, 220, 225, 225, 231, 231, 237, 237, 242, 242, 245, 245, 267, 267, 268, 268, 278, 278, 289, 289, 293, 293, 293, 293, 300, 300, 306, 306, 326, 326, 331, 331, 333, 333, 344, 344, 347, 347, 360, 360, 365, 365, 389, 389, 399, 399, 414, 414, 416, 416, 456, 456, 465, 465, 482, 482, 497, 497, 497, 497, 560, 560, 584, 584, 614, 614, 619, 619, 685, 685, 688, 688, 709, 709, 713, 713]}, "dispersion_cm-1": {"(ζ, 0, 0)": {"ζ = 0": [0, 0, 0, 73, 77, 97, 101, 106, 111, 117, 118, 131, 146, 152, 153, 159, 159, "…", 692, 699, 705, 708, 734], "ζ = 1/4*": [55, 56, 72, 81, 96, 99, 103, 104, 116, 117, 118, 124, 139, 140, 153, "…", 690, 699, 706, 711, 722], "ζ = 1/2": [76, 76, 88, 88, 98, 98, 105, 105, 111, 111, 133, 133, 134, 134, 145, 145, 151, 151, 164, 164, 167, 167, 182, 182, 192, 192, 201, 201, 206, 206, "…", 636, 636, 672, 672, 688, 688, 703, 703, 714, 714]}, "(0, ζ, 0)": {"ζ = 0": [0, 0, 0, 74, 77, 97, 101, 106, 111, 117, 118, 125, 142, 149, 153, 159, 159, "…", 696, 705, 708, 722, 734], "ζ = 1/4*": [23, 23, 40, 64, 66, 99, 104, 106, 116, 116, 116, 124, 126, 146, 151, "…", 695, 705, 708, 727, 736], "ζ = 1/2": [45, 45, 46, 46, 79, 79, 102, 102, 113, 113, 124, 124, 137, 137, 149, 149, 166, 166, 173, 173, 181, 181, 182, 182, 188, 188, 200, 200, 205, 205, "…", 609, 609, 675, 675, 694, 694, 707, 707, 735, 735]}, "(0, 0, ζ)": {"ζ = 0": [0, 0, 0, 73, 77, 97, 101, 106, 111, 118, 121, 125, 142, 149, 153, 159, 159, "…", 692, 696, 705, 708, 734], "ζ = 1/4*": [52, 58, 72, 86, 91, 94, 106, 113, 121, 122, 124, 126, 131, 145, 147, "…", 692, 697, 708, 712, 725], "ζ = 1/2": [84, 84, 86, 86, 101, 101, 102, 102, 126, 126, 129, 129, 133, 133, 133, 133, 146, 146, 168, 168, 173, 173, 182, 182, 189, 189, 198, 198, 201, 201, "…", 638, 638, 677, 677, 689, 689, 705, 705, 717, 717]}}, "density_of_states": {"bin_width_cm-1": 40, "percent_of_modes": [0, 2, 6, 9, 9, 10, 9, 10, 9, 7, 4, 5, 2, 2, 5, 2, 2, 6, 0]}, "mean_frequency_cm-1": 327, "mean_frequency_by_element_cm-1": {"Ca": 213, "Fe": 263, "O": 399}, "debye_temperature_of_the_mean_frequency_K": 628, "widest_gap_cm-1": 0, "zero_point_energy_meV_per_atom": 60.9, "vibrational_free_energy_meV_per_atom": {"50 K": 61, "100 K": 59, "200 K": 50, "298 K": 34, "600 K": -56, "1000 K": -230}, "vibrational_entropy_J_per_K_mol_atoms": {"50 K": 1.0, "100 K": 4.4, "200 K": 12.9, "298 K": 20.1, "600 K": 35.5, "1000 K": 47.7}, "isochoric_heat_capacity_J_per_K_mol_atoms": {"50 K": 2.5, "100 K": 8.2, "200 K": 16.2, "298 K": 19.9, "600 K": 23.4, "1000 K": 24.4}, "isochoric_specific_heat_at_298_K_J_per_g_K": 0.659, "mean_on_site_force_constant_N_per_m": {"Ca": 126, "Fe": 297, "O": 177}, "rms_displacement_along_one_axis_at_298_K_Å": {"Ca": 0.088, "Fe": 0.071, "O": 0.087}, "rms_displacement_along_one_axis_at_0_K_Å": {"Ca": 0.049, "Fe": 0.04, "O": 0.058}, "rms_displacement_by_axis_at_298_K_Å": {"Ca": {"a": 0.101, "b": 0.078, "c": 0.084}, "Fe": {"a": 0.068, "b": 0.078, "c": 0.068}, "O": {"a": 0.093, "b": 0.085, "c": 0.084}}}, "measured": ["The measured heat capacity is 21.43 J/(K·mol of atoms), at 298 K (assessed by Robie and Hemingway, U.S. Geological Survey Bulletin 2131, 1995).", "The measured standard entropy is 20.98 J/(K·mol of atoms), at 298 K (assessed by Robie and Hemingway, U.S. Geological Survey Bulletin 2131, 1995).", "A measured heat capacity is at constant pressure, and so tends to lie above one at constant volume. It also includes any share of the spins and of the conduction electrons.", "A measured entropy includes any share of the spins and of the conduction electrons, and what expansion adds, which a value at a fixed volume leaves out.", "Measured: heat capacity 46.19 cal/(mol K), or 21.47 J/(K·mol of atoms) (298 K).", "Measured: heat capacity 46.19 cal/(mol K) (298 K).", "Measured: standard entropy 188.8 J/(mol K) (298.15 K, evaluated compilation).", "Measured: standard entropy 189 J/(mol K) (298 K).", "Measured: standard entropy 45.12 cal/(mol K), or 20.98 J/(K·mol of atoms) (298 K)."], "structure": {"cell": {"a": 5.449, "b": 14.69, "c": 5.594}, "sites": [["Ca", "8d", 0.0282, 0.1083, 0.4785], ["Fe", "4a", 0, 0, 0], ["Fe", "4c", 0.054, 0.25, 0.9361], ["O", "4c", 0.4002, 0.25, 0.8723], ["O", "8d", 0.0299, 0.6406, 0.9229], ["O", "8d", 0.2285, 0.5179, 0.2714]], "relaxed_in": "r²SCAN+U (U = 2.5 eV on Fe)", "starting_structure": "a measured one from the Crystallography Open Database"}, "ground_state": {"method": "r²SCAN+U", "program": "dft", "energy_above_hull_meV_per_atom": 0, "magnetic_order": "antiferromagnetic"}, "notes_on_the_results": {"notes": ["The optical frequencies at Γ are without the shift of the longitudinal modes, which takes none above the highest.", "The zone's boundary is listed only where a wave doubles the cell. The softest mode there has 40% of its kinetic energy on Fe, 33% on Ca and 28% on O, and moves the atoms mostly along a.", "The spectrum has no gap wider than 6 cm⁻¹.", "The forces are those of its calculated antiferromagnetic order at 0 K."]}, "run_times": {"this_property": ["r²SCAN+U single point, 137 runs (spin-polarised): from 53 s (36 atoms, 64 k-points) to 5.0 min (72 atoms, 32 k-points) on 16 vCPUs (AMD EPYC), summing to 5.6 h.", "PBEsol+U single point (36 atoms, 24 k-points, spin-polarised): 47 s on 4 vCPUs (AMD EPYC).", "PBEsol+U single point (36 atoms, 100 k-points, spin-polarised): 30 s on 16 vCPUs (AMD EPYC).", "PBEsol+U relaxation (36 atoms, 24 k-points, spin-polarised, 5 steps): 26 s on 16 vCPUs (AMD EPYC).", "PBEsol+U single point with band energies, 3 runs (36 atoms, 100 k-points, spin-polarised): from 52 s (bands at 25 k-points) to 67 s (bands at 64 k-points) on 16 vCPUs (AMD EPYC), summing to 2.9 min.", "PBEsol+U DFPT permittivity and Born charges with their ground state (36 atoms, 32 k-points, 256-point k-mesh for the field's response in a reduced basis, spin-polarised): 12 min on 32 vCPUs (AMD EPYC).", "phonopy, phonon spectrum and thermal properties from given force constants (36 atoms): 8 s on 4 vCPUs (AMD EPYC).", "phonopy, phonon density of states from given force constants (36 atoms): 4 s on 4 vCPUs (AMD EPYC).", "phonopy, phonon dispersion from given force constants (36 atoms): 2 s on 4 vCPUs (AMD EPYC).", "Together these used 98 vCPU-hours."]}}